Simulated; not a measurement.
{"formula": "BaPdTe", "space_group": "P-6m2", "property": "band gap under pressure", "method": {"name": "r²SCAN+rVV10, from cells of slightly less and more volume with the shape and atoms relaxed, at 0 K", "program": "dft", "known_error": "In our tests of r²SCAN on nine mostly stiff crystals without moments, the gap's dE/d ln V was on average 1.0 eV from the measured one and its dE/dP 7 meV per GPa, though a soft crystal's error per GPa can be many times that."}, "notes": ["The slopes leave out spin–orbit coupling, which can change them.", "The remaining notes are on the crystal's structure and ground state.", "Without spin–orbit coupling, a narrow gap in r²SCAN+rVV10 of a compound of Sb, Te, Hg or Tl can be too wide as well as too narrow."], "structure": {"cell": {"a": 4.702, "c": 13.558}, "sites": [["Ba", "1a", 0, 0, 0], ["Ba", "2g", 0, 0, 0.3336], ["Pd", "1d", "1/3", "2/3", 0.5], ["Pd", "2i", "2/3", "1/3", 0.165], ["Te", "1f", "2/3", "1/3", 0.5], ["Te", "2h", "1/3", "2/3", 0.1684]], "relaxed_in": "r²SCAN+rVV10", "starting_structure": "a calculated one from the Alexandria database"}, "values": {"gap_slope_with_pressure_meV_per_GPa": 18.7, "gap_slope_with_log_volume_eV": -1.03, "least_direct_gap_slope_with_log_volume_eV": -1.08, "hydrostatic_bulk_modulus_GPa": 55.3}, "ground_state": {"method": "r²SCAN+rVV10", "program": "dft", "energy_above_hull_meV_per_atom": 50, "band_gap_eV": 0.21, "band_gap_with_spin_orbit_eV": 0.14, "magnetic_order": "none"}, "notes_on_the_results": {"notes": ["With 1% less and more volume (steps of 0.01 in ln V), and the shape and atoms relaxed, the pressure changes by +0.57 and −0.54 GPa, which is a bulk modulus of 55.3 GPa. Each 1% of volume changes a by 0.23% and c by 0.54%.", "The r²SCAN+rVV10 gap changes by +10 meV when squeezed and by −11 meV when stretched, so dE/d ln V is −1.03 eV and dE/dP is 18.7 meV per GPa.", "The least direct gap changes by +10 meV when squeezed and by −11 meV when stretched, so its dE/d ln V is −1.08 eV and its dE/dP is 19.5 meV per GPa."]}, "run_times": {"this_property": ["r²SCAN+rVV10 relaxation in a fixed cell, 5 runs (9 atoms, 192 k-points): from 10 s (1 step) to 19 s (3 steps) on 16 vCPUs (Intel Xeon), summing to 71 s.", "r²SCAN+rVV10 single point with band energies, 3 runs (9 atoms, 147 k-points, bands at 58 k-points): 7 to 13 s each on 16 vCPUs, summing to 31 s.", "Together these used 27 vCPU-minutes."]}}